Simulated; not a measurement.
{"formula": "TeS7Br2", "space_group": "Pnma", "property": "relaxed structure and formation energy", "method": {"name": "r²SCAN+rVV10", "program": "dft", "known_error": "On crystals of molecules or chains in our tests, it missed measured formation enthalpies by 0.07 eV per atom and volumes by 3% on average. Its competing phases and elements may have used any of our builds. Put on one zero, their energies agreed within 0.13 meV per atom in nine of ten, but about one magnetic run in fifty ended in another state."}, "notes": ["A learned potential took the relaxation's first steps, and DFT finished it. No distortion of lower symmetry was looked for, except any that an order of spins or orbitals brings, so the crystal may be unstable against one.", "The values with spin–orbit coupling rest on a further run, with no atom moved. All the others leave it out.", "The hull is built from a list of measured and predicted phases of these elements, in the same method. Most of those were relaxed by a learned potential and then loosely by DFT, which in a few left the potential's cell as it was.", "The cohesive energy is relative to free atoms, and not to free molecules.", "A label such as S1 counts that element's sites, in the structure's order.", "The relaxed crystal is itself among the listed phases, one from the Materials Project.", "In a crystal of molecules, the gap in r²SCAN+rVV10 was typically 35 to 45% narrower than by G₀W₀ in our tests."], "caution": "Some of these results are doubtful; see the notes after them.", "values": {"formation_energy_eV_per_atom": -0.106, "energy_above_hull_meV_per_atom": 0, "cohesive_energy_eV_per_atom": 2.81, "band_gap_eV": 2.29, "gap_is_direct": false, "least_direct_gap_eV": 2.31, "density_g_per_cm3": 3.04, "volume_Å3_per_atom": 27.94, "magnetic_order": "none", "formation_energy_with_spin_orbit_eV_per_atom": -0.103, "band_gap_with_spin_orbit_eV": 2.24, "least_direct_gap_with_spin_orbit_eV": 2.25, "dimensions_of_bonding": 0, "is_polar": false, "nearest_neighbours_Å": {"S–S": 2.01, "Te–S": 2.5, "Te–Br": 2.58}, "neighbours": {"Te": "2 S at 2.50 Å and 2 Br at 2.58 and 2.71 Å", "S1, S2 and S4": "2 S at 2.01 to 2.08 Å (106 to 109° apart)", "S3": "1 S at 2.01 Å and 1 Te at 2.50 Å (S–S–Te 110°)", "Br1 and Br2": "1 Te at 2.58 to 2.71 Å"}, "lowest_mixture_of_other_formulas": [{"formula": "S", "share_of_atoms": 0.7}, {"formula": "TeBr4", "space_group": "C2/c", "share_of_atoms": 0.214, "formation_energy_eV_per_atom": -0.4, "structure_is_from": "the Materials Project"}, {"formula": "Te2Br", "space_group": "Pnma", "share_of_atoms": 0.086, "formation_energy_eV_per_atom": -0.183, "structure_is_from": "the Materials Project"}], "energy_above_that_mixture_meV_per_atom": -4}, "structure": {"cell": {"a": 9.39, "b": 8.853, "c": 13.443}, "sites": [["Te", "4c", 0.1888, 0.25, 0.0947], ["S", "4c", 0.2399, 0.25, 0.7287], ["S", "8d", 0.1491, 0.5652, 0.2792], ["S", "8d", 0.1725, 0.535, 0.5234], ["S", "8d", 0.2391, 0.5354, 0.8955], ["Br", "4c", 0.0011, 0.25, 0.9546], ["Br", "4c", 0.4254, 0.25, 0.2107]], "relaxed_in": "r²SCAN+rVV10", "before_relaxation": {"source": "a calculated one from the Materials Project", "space_group": "Pnma", "cell": {"a": 9.827, "b": 9.035, "c": 13.535}, "sites": [["Te", "4c", 0.1985, 0.25, 0.0952], ["S", "4c", 0.2436, 0.25, 0.7278], ["S", "8d", 0.1535, 0.5683, 0.2788], ["S", "8d", 0.1743, 0.5377, 0.5208], ["S", "8d", 0.2391, 0.5274, 0.8943], ["Br", "4c", 0.0104, 0.25, 0.9614], ["Br", "4c", 0.426, 0.25, 0.208]]}}, "notes_on_the_results": {"notes": ["The strongest bonds, judged by their lengths, form separate TeS₇Br₂ groups, and the shortest contact between those is S–S at 3.36 Å.", "The formation energy is relative to trigonal Te, orthorhombic S₈ and solid Br₂.", "Learned potentials relaxed some other structures of this formula and put them higher, and DFT didn't calculate them, so one may still be lower.", "No moments survive from a start with parallel spins.", "The band gap is indirect, from the zone-boundary point k = (0.5, 0, 0) to a point near k = (0.07, 0, 0.22). The least direct gap lies at a point near k = (0.33, 0, 0). Here k is in the reciprocal axes of the conventional cell."]}, "run_times": {"relaxation_and_ground_state": ["The learned potential PET-MAD, first guess at the structure, which DFT may not use (40 atoms): 22 s on 4 vCPUs (AMD EPYC).", "r²SCAN+rVV10 single point (40 atoms, 8 k-points, spin-polarised): 15 s on 16 vCPUs (AMD EPYC).", "r²SCAN+rVV10 single point (40 atoms, 8 k-points): 44 s on 4 vCPUs (Intel Xeon).", "r²SCAN+rVV10 relaxation, 2 runs (40 atoms): 17 s (36 k-points, 2 steps) and 26 s (8 k-points, 11 steps) on 16 vCPUs (AMD EPYC).", "r²SCAN+rVV10 single point with band energies, 3 runs (40 atoms, 8 k-points): from 10 s (bands at 12 k-points) to 40 s (bands at 75 k-points) on 16 vCPUs (AMD EPYC), summing to 73 s.", "r²SCAN+rVV10+SOC single point with band energies (40 atoms, 8 k-points, bands at 15 k-points): 73 s on 16 vCPUs (Intel Xeon).", "Together these used 59 vCPU-minutes."]}}